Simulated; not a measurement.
{"material": "amorphous Al₀.₇Hf₀.₃O₁N₀.₄₃ on GaN", "family": "amorphous insulators on GaN and silicon carbide", "design": {"channel": "GaN", "host": "Al", "guest": "Hf", "share": 0.3, "nitrogen": 0.3}, "what": "one periodic stack of amorphous Al₀.₇Hf₀.₃O₁N₀.₄₃ and GaN(0001), with two interfaces", "formula": "Al37Ga120Hf16H18N145O59", "method": "Quenched from the melt with the learned potential PET-MAD, and partly relaxed in r²SCAN with the channel's inner planes held. The barriers use this stack's line-up, HSE06 edges for the channel, and dielectric-dependent PBE0 edges for the vibrating glass. The channel is two mirrored halves, whose backs are capped with hydrogen and face each other across a gap.", "check_against_measurements": {"summary": "Barriers for holes were compared with 18 photoemission values from three groups, mostly of simple oxides on GaN. A change of insulator within one group's values was 0.63 eV off, against 1.03 eV for predicting no change, but among the metal oxides alone it was hardly better than predicting no change. Barriers for electrons failed the same check (1.6 eV off, no better than no change), and oxynitrides, the interface's own dipole and the other properties are unchecked.", "properties": {"barrier for holes": {"bar": "missed, with an error in a change of 0.63 eV, where 0.5 was allowed and predicting no change gives 1.03", "least_change_taken_as_resolved": "0.65 eV"}}, "failed": {"barrier for electrons": "an error in a change of 1.63 eV, against a bar of 0.50 and 1.60 for predicting no change"}}, "known_limit": "Against 12 measured cases on GaN and SiC, ten of this method's conduction edges were within about 0.8 eV, as often high as low. MgO's was about 3 eV too low, and that of an oxide of Al and Ti 1.5 eV too high. So a change in the barrier for electrons between insulators was no better than predicting none.", "caveats": ["By our own rule, a cell is partly crystallised if its cations' strongest Bragg peak is over half a perfect crystal's. Glassy ones have 0.15 to 0.4 of it, and some lie between.", "The hybrid's gaps of these glasses can miss those of real films by about 2 eV either way. Silica's is 9.9 eV against a measured 8.9 (Afanas'ev and Stesmans, 2000), and MgO's barriers on GaN are 2.3 eV for holes and 0.1 for electrons, against a measured 1.2 and 2.8 (Supardan and colleagues, 2019)."], "against_photoemission": "This very pair wasn't compared. In the check's Al₂O₃ on GaN, the insulator's conduction edge over the channel's valence edge is 0.13 eV above the median of 3 series of measurements (whose values span 0.8 eV), and the barrier for holes is within 0.1 eV of the median of 2 series of measurements (whose values span 0.8 eV). Nitrogen moves the valence edge, and this design may miss by another amount.", "quench_ps": 13.8, "partly_crystallised": false, "strongest_bragg_peak_of_the_cations": 0.245, "barriers_ev": {"electrons": 1.683, "holes": 0.221}, "r2scan_gap_at_one_k_point_ev": 1.385, "largest_force_left_ev_angstrom": 0.096, "structure_from_learned_potential": {"lattice_angstrom": [[9.567, 5.524, 0.0], [-9.567, 5.524, 0.0], [0.0, 0.0, 46.221]], "sites_fractional": [["Ga", 0.0057, 0.5066, 0.6096], ["Ga", 0.1612, 0.836, 0.6059], ["Ga", 0.0007, 0.004, 0.6054], ["Ga", 0.1675, 0.3343, 0.6085], ["Ga", 0.3384, 0.6732, 0.6078], ["Ga", 0.3351, 0.1718, 0.6033], ["Ga", 0.4975, 0.5053, 0.6046], ["Ga", 0.6682, 0.8393, 0.6038], ["Ga", 0.4948, 0.0018, 0.6101], ["Ga", 0.6691, 0.338, 0.6087], ["Ga", 0.8311, 0.6693, 0.6093], ["Ga", 0.8351, 0.1695, 0.6078], ["N", 0.1691, 0.6721, 0.5938], ["N", 0.3319, 0.0015, 0.5931], ["N", 0.1663, 0.169, 0.592], ["N", 0.3291, 0.5025, 0.5922], ["N", 0.5013, 0.8411, 0.5928], ["N", 0.5047, 0.3386, 0.5923], ["N", 0.6685, 0.6711, 0.5923], ["N", 0.8358, 0.0057, 0.5925], ["N", 0.6652, 0.1684, 0.5951], ["N", 0.8361, 0.5043, 0.5947], ["N", 0.9942, 0.8338, 0.5929], ["N", 0.0007, 0.3374, 0.5943], ["Ga", 0.1667, 0.6665, 0.5514], ["Ga", 0.3336, 0.9995, 0.5508], ["Ga", 0.1664, 0.1677, 0.5502], ["Ga", 0.3321, 0.5001, 0.5507], ["Ga", 0.4991, 0.8343, 0.5508], ["Ga", 0.5019, 0.3345, 0.5504], ["Ga", 0.6677, 0.667, 0.5504], ["Ga", 0.834, 0.0014, 0.5503], ["Ga", 0.6661, 0.1666, 0.552], ["Ga", 0.8341, 0.5007, 0.5519], ["Ga", 0.9987, 0.8328, 0.5507], ["Ga", 0.0004, 0.3343, 0.5518], ["N", 0.0, 0.5, 0.537], ["N", 0.1667, 0.8333, 0.537], ["N", 0.0, 0.0, 0.537], ["N", 0.1667, 0.3333, 0.537], ["N", 0.3333, 0.6667, 0.537], ["N", 0.3333, 0.1667, 0.537], ["N", 0.5, 0.5, 0.537], ["N", 0.6667, 0.8333, 0.537], ["N", 0.5, 0.0, 0.537], ["N", 0.6667, 0.3333, 0.537], ["N", 0.8333, 0.6667, 0.537], ["N", 0.8333, 0.1667, 0.537], ["Ga", 0.0, 0.5, 0.4947], ["Ga", 0.1667, 0.8333, 0.4947], ["Ga", 0.0, 0.0, 0.4947], ["Ga", 0.1667, 0.3333, 0.4947], ["Ga", 0.3333, 0.6667, 0.4947], ["Ga", 0.3333, 0.1667, 0.4947], ["Ga", 0.5, 0.5, 0.4947], ["Ga", 0.6667, 0.8333, 0.4947], ["Ga", 0.5, 0.0, 0.4947], ["Ga", 0.6667, 0.3333, 0.4947], ["Ga", 0.8333, 0.6667, 0.4947], ["Ga", 0.8333, 0.1667, 0.4947], ["N", 0.1667, 0.6667, 0.4808], ["N", 0.3333, 1.0, 0.4808], ["N", 0.1667, 0.1667, 0.4808], ["N", 0.3333, 0.5, 0.4808], ["N", 0.5, 0.8333, 0.4808], ["N", 0.5, 0.3333, 0.4808], ["N", 0.6667, 0.6667, 0.4808], ["N", 0.8333, 1.0, 0.4808], ["N", 0.6667, 0.1667, 0.4808], ["N", 0.8333, 0.5, 0.4808], ["N", 0.0, 0.8333, 0.4808], ["N", 1.0, 0.3333, 0.4808], ["Ga", 0.1667, 0.6667, 0.4385], ["Ga", 0.3333, 1.0, 0.4385], ["Ga", 0.1667, 0.1667, 0.4385], ["Ga", 0.3333, 0.5, 0.4385], ["Ga", 0.5, 0.8333, 0.4385], ["Ga", 0.5, 0.3333, 0.4385], ["Ga", 0.6667, 0.6667, 0.4385], ["Ga", 0.8333, 1.0, 0.4385], ["Ga", 0.6667, 0.1667, 0.4385], ["Ga", 0.8333, 0.5, 0.4385], ["Ga", 0.0, 0.8333, 0.4385], ["Ga", 1.0, 0.3333, 0.4385], ["N", 0.0, 0.5, 0.4246], ["N", 0.1667, 0.8333, 0.4246], ["N", 0.0, 0.0, 0.4246], ["N", 0.1667, 0.3333, 0.4246], ["N", 0.3333, 0.6667, 0.4246], ["N", 0.3333, 0.1667, 0.4246], ["N", 0.5, 0.5, 0.4246], ["N", 0.6667, 0.8333, 0.4246], ["N", 0.5, 0.0, 0.4246], ["N", 0.6667, 0.3333, 0.4246], ["N", 0.8333, 0.6667, 0.4246], ["N", 0.8333, 0.1667, 0.4246], ["Ga", 0.0, 0.5, 0.3823], ["Ga", 0.1667, 0.8333, 0.3823], ["Ga", 0.0, 0.0, 0.3823], ["Ga", 0.1667, 0.3333, 0.3823], ["Ga", 0.3333, 0.6667, 0.3823], ["Ga", 0.3333, 0.1667, 0.3823], ["Ga", 0.5, 0.5, 0.3823], ["Ga", 0.6667, 0.8333, 0.3823], ["Ga", 0.5, 0.0, 0.3823], ["Ga", 0.6667, 0.3333, 0.3823], ["Ga", 0.8333, 0.6667, 0.3823], ["Ga", 0.8333, 0.1667, 0.3823], ["N", 0.1667, 0.6667, 0.3684], ["N", 0.3333, 1.0, 0.3684], ["N", 0.1667, 0.1667, 0.3684], ["N", 0.3333, 0.5, 0.3684], ["N", 0.5, 0.8333, 0.3684], ["N", 0.5, 0.3333, 0.3684], ["N", 0.6667, 0.6667, 0.3684], ["N", 0.8333, 1.0, 0.3684], ["N", 0.6667, 0.1667, 0.3684], ["N", 0.8333, 0.5, 0.3684], ["N", 0.0, 0.8333, 0.3684], ["N", 1.0, 0.3333, 0.3684], ["H", 0.3333, 1.0, 0.3464], ["H", 0.1667, 0.1667, 0.3464], ["H", 0.3333, 0.5, 0.3464], ["H", 0.5, 0.8333, 0.3464], ["H", 0.6667, 0.6667, 0.3464], ["H", 0.6667, 0.1667, 0.3464], ["H", 0.8333, 0.5, 0.3464], ["H", 0.0, 0.8333, 0.3464], ["H", 1.0, 0.3333, 0.3464], ["Ga", 0.9969, 0.4956, 0.9996], ["Ga", 0.1659, 0.828, 0.9995], ["Ga", 0.0004, 0.0, 0.0021], ["Ga", 0.1745, 0.3358, 0.9972], ["Ga", 0.3372, 0.6651, 0.0001], ["Ga", 0.3326, 0.1612, 0.0025], ["Ga", 0.5035, 0.4998, 0.0019], ["Ga", 0.6695, 0.8333, 0.002], ["Ga", 0.5007, 0.9962, 0.0022], ["Ga", 0.6642, 0.3335, 0.0012], ["Ga", 0.8322, 0.6633, 0.9972], ["Ga", 0.8351, 0.1676, 0.9997], ["N", 0.1672, 0.6617, 0.0127], ["N", 0.3324, 0.9935, 0.0148], ["N", 0.1676, 0.1668, 0.0141], ["N", 0.3358, 0.5, 0.0143], ["N", 0.5015, 0.8307, 0.0148], ["N", 0.4976, 0.3297, 0.0146], ["N", 0.6715, 0.6681, 0.0141], ["N", 0.8342, 0.002, 0.0145], ["N", 0.6675, 0.1659, 0.0134], ["N", 0.8325, 0.4993, 0.0141], ["N", 0.9996, 0.8306, 0.0126], ["N", 0.0041, 0.3319, 0.0124], ["Ga", 0.167, 0.6659, 0.0557], ["Ga", 0.3327, 0.9986, 0.0568], ["Ga", 0.1668, 0.1677, 0.0563], ["Ga", 0.3331, 0.4996, 0.0562], ["Ga", 0.4999, 0.8325, 0.0569], ["Ga", 0.4998, 0.3329, 0.0568], ["Ga", 0.6682, 0.667, 0.0563], ["Ga", 0.8336, 0.0008, 0.0568], ["Ga", 0.6674, 0.167, 0.0563], ["Ga", 0.8336, 0.5008, 0.0561], ["Ga", 0.9996, 0.832, 0.0557], ["Ga", 0.0014, 0.3335, 0.0555], ["N", 0.0, 0.5, 0.07], ["N", 0.1667, 0.8333, 0.07], ["N", 0.0, 0.0, 0.07], ["N", 0.1667, 0.3333, 0.07], ["N", 0.3333, 0.6667, 0.07], ["N", 0.3333, 0.1667, 0.07], ["N", 0.5, 0.5, 0.07], ["N", 0.6667, 0.8333, 0.07], ["N", 0.5, 0.0, 0.07], ["N", 0.6667, 0.3333, 0.07], ["N", 0.8333, 0.6667, 0.07], ["N", 0.8333, 0.1667, 0.07], ["Ga", 0.0, 0.5, 0.1124], ["Ga", 0.1667, 0.8333, 0.1124], ["Ga", 0.0, 0.0, 0.1124], ["Ga", 0.1667, 0.3333, 0.1124], ["Ga", 0.3333, 0.6667, 0.1124], ["Ga", 0.3333, 0.1667, 0.1124], ["Ga", 0.5, 0.5, 0.1124], ["Ga", 0.6667, 0.8333, 0.1124], ["Ga", 0.5, 0.0, 0.1124], ["Ga", 0.6667, 0.3333, 0.1124], ["Ga", 0.8333, 0.6667, 0.1124], ["Ga", 0.8333, 0.1667, 0.1124], ["N", 0.1667, 0.6667, 0.1262], ["N", 0.3333, 1.0, 0.1262], ["N", 0.1667, 0.1667, 0.1262], ["N", 0.3333, 0.5, 0.1262], ["N", 0.5, 0.8333, 0.1262], ["N", 0.5, 0.3333, 0.1262], ["N", 0.6667, 0.6667, 0.1262], ["N", 0.8333, 1.0, 0.1262], ["N", 0.6667, 0.1667, 0.1262], ["N", 0.8333, 0.5, 0.1262], ["N", 0.0, 0.8333, 0.1262], ["N", 1.0, 0.3333, 0.1262], ["Ga", 0.1667, 0.6667, 0.1686], ["Ga", 0.3333, 1.0, 0.1686], ["Ga", 0.1667, 0.1667, 0.1686], ["Ga", 0.3333, 0.5, 0.1686], ["Ga", 0.5, 0.8333, 0.1686], ["Ga", 0.5, 0.3333, 0.1686], ["Ga", 0.6667, 0.6667, 0.1686], ["Ga", 0.8333, 1.0, 0.1686], ["Ga", 0.6667, 0.1667, 0.1686], ["Ga", 0.8333, 0.5, 0.1686], ["Ga", 0.0, 0.8333, 0.1686], ["Ga", 1.0, 0.3333, 0.1686], ["N", 0.0, 0.5, 0.1824], ["N", 0.1667, 0.8333, 0.1824], ["N", 0.0, 0.0, 0.1824], ["N", 0.1667, 0.3333, 0.1824], ["N", 0.3333, 0.6667, 0.1824], ["N", 0.3333, 0.1667, 0.1824], ["N", 0.5, 0.5, 0.1824], ["N", 0.6667, 0.8333, 0.1824], ["N", 0.5, 0.0, 0.1824], ["N", 0.6667, 0.3333, 0.1824], ["N", 0.8333, 0.6667, 0.1824], ["N", 0.8333, 0.1667, 0.1824], ["Ga", 0.0, 0.5, 0.2248], ["Ga", 0.1667, 0.8333, 0.2248], ["Ga", 0.0, 0.0, 0.2248], ["Ga", 0.1667, 0.3333, 0.2248], ["Ga", 0.3333, 0.6667, 0.2248], ["Ga", 0.3333, 0.1667, 0.2248], ["Ga", 0.5, 0.5, 0.2248], ["Ga", 0.6667, 0.8333, 0.2248], ["Ga", 0.5, 0.0, 0.2248], ["Ga", 0.6667, 0.3333, 0.2248], ["Ga", 0.8333, 0.6667, 0.2248], ["Ga", 0.8333, 0.1667, 0.2248], ["N", 0.1667, 0.6667, 0.2386], ["N", 0.3333, 1.0, 0.2386], ["N", 0.1667, 0.1667, 0.2386], ["N", 0.3333, 0.5, 0.2386], ["N", 0.5, 0.8333, 0.2386], ["N", 0.5, 0.3333, 0.2386], ["N", 0.6667, 0.6667, 0.2386], ["N", 0.8333, 1.0, 0.2386], ["N", 0.6667, 0.1667, 0.2386], ["N", 0.8333, 0.5, 0.2386], ["N", 0.0, 0.8333, 0.2386], ["N", 1.0, 0.3333, 0.2386], ["H", 0.3333, 1.0, 0.2607], ["H", 0.1667, 0.1667, 0.2607], ["H", 0.3333, 0.5, 0.2607], ["H", 0.5, 0.8333, 0.2607], ["H", 0.6667, 0.6667, 0.2607], ["H", 0.6667, 0.1667, 0.2607], ["H", 0.8333, 0.5, 0.2607], ["H", 0.0, 0.8333, 0.2607], ["H", 1.0, 0.3333, 0.2607], ["Al", 0.1984, 0.6377, 0.6685], ["Hf", 0.1756, 0.1602, 0.9417], ["Al", 0.835, 0.0116, 0.9458], ["O", 0.1082, 0.9857, 0.8031], ["Hf", 0.4063, 0.4878, 0.7761], ["O", 0.8964, 0.9116, 0.6932], ["O", 0.9921, 0.1874, 0.6939], ["O", 0.8381, 0.1574, 0.6483], ["O", 0.4434, 0.2347, 0.8609], ["Al", 0.5011, 0.2425, 0.78], ["N", 0.84, 0.5735, 0.7809], ["Hf", 0.0063, 0.6541, 0.9311], ["Hf", 0.7461, 0.7007, 0.7768], ["O", 0.3934, 0.224, 0.7493], ["O", 0.4477, 0.3706, 0.6933], ["O", 0.1082, 0.358, 0.7489], ["O", 0.8185, 0.8859, 0.7997], ["N", 0.3665, 0.0174, 0.9096], ["Hf", 0.4716, 0.8022, 0.7719], ["N", 0.1942, 0.495, 0.6913], ["O", 0.0542, 0.7101, 0.8259], ["Al", 0.3711, 0.5122, 0.9444], ["Al", 0.9976, 0.1901, 0.7318], ["Al", 0.6708, 0.983, 0.7301], ["N", 0.6939, 0.2183, 0.8976], ["Al", 0.9898, 0.0002, 0.7806], ["O", 0.5777, 0.5441, 0.7444], ["Al", 0.6517, 0.6744, 0.6589], ["O", 0.6788, 0.8727, 0.9618], ["N", 0.4983, 0.5105, 0.6454], ["Hf", 0.0481, 0.1554, 0.8664], ["Hf", 0.6472, 0.5229, 0.9285], ["O", 0.4348, 0.1161, 0.8073], ["N", 0.2196, 0.3473, 0.9571], ["O", 0.8495, 0.1151, 0.857], ["O", 0.8637, 0.9954, 0.9091], ["O", 0.5663, 0.8581, 0.9094], ["O", 0.9999, 0.7594, 0.7009], ["O", 0.201, 0.9201, 0.7389], ["O", 0.0545, 0.0779, 0.744], ["N", 0.2576, 0.6479, 0.8562], ["O", 0.0814, 0.5966, 0.7369], ["O", 0.954, 0.4503, 0.8591], ["N", 0.3696, 0.6166, 0.7457], ["O", 0.5204, 0.5146, 0.9624], ["Al", 0.1947, 0.5227, 0.7292], ["Al", 0.0157, 0.9195, 0.7224], ["N", 0.8235, 0.679, 0.652], ["O", 0.5129, 0.9544, 0.7452], ["Al", 0.8949, 0.8562, 0.8952], ["N", 0.9301, 0.8979, 0.8567], ["O", 0.8229, 0.1297, 0.7464], ["Al", 0.0559, 0.8768, 0.8333], ["O", 0.6714, 0.8385, 0.6448], ["Hf", 0.5683, 0.3611, 0.7226], ["Al", 0.8206, 0.1651, 0.7853], ["Al", 0.4923, 0.3493, 0.6574], ["O", 0.8508, 0.3257, 0.6896], ["Al", 0.8528, 0.0306, 0.6741], ["Hf", 0.866, 0.4592, 0.7531], ["O", 0.963, 0.4822, 0.96], ["Al", 0.5363, 0.6648, 0.7254], ["O", 0.9823, 0.1646, 0.7927], ["Al", 0.5949, 0.4731, 0.8316], ["O", 0.3051, 0.1108, 0.9631], ["O", 0.6519, 0.3307, 0.9611], ["O", 0.8277, 0.6502, 0.9575], ["O", 0.5075, 0.3887, 0.7983], ["Al", 0.3198, 0.0822, 0.7224], ["Al", 0.1792, 0.1592, 0.6623], ["Hf", 0.6545, 0.1591, 0.6756], ["Al", 0.4994, 0.1821, 0.8935], ["N", 0.1744, 0.3242, 0.6498], ["N", 0.5298, 0.6646, 0.7944], ["Al", 0.1238, 0.5055, 0.8777], ["N", 0.3831, 0.8182, 0.8104], ["O", 0.7276, 0.7071, 0.903], ["Al", 0.3123, 0.1173, 0.8351], ["Al", 0.0801, 0.3506, 0.7882], ["N", 0.1558, 0.3571, 0.8799], ["Al", 0.3323, 0.5004, 0.6628], ["O", 0.5405, 0.0272, 0.8544], ["O", 0.1092, 0.5898, 0.909], ["O", 0.914, 0.833, 0.7548], ["N", 0.0208, 0.5178, 0.6514], ["N", 0.6752, 0.991, 0.691], ["Hf", 0.3484, 0.3542, 0.8811], ["Al", 0.5087, 0.008, 0.8177], ["Hf", 0.7926, 0.324, 0.938], ["O", 0.141, 0.8545, 0.6458], ["Al", 0.5274, 0.8444, 0.665], ["O", 0.2561, 0.7938, 0.6906], ["O", 0.2482, 0.4603, 0.8027], ["Al", 0.2052, 0.9724, 0.8908], ["N", 0.6597, 0.3443, 0.6519], ["N", 0.4754, 0.9891, 0.6521], ["N", 0.4507, 0.5421, 0.9085], ["O", 0.6572, 0.048, 0.7977], ["O", 0.5053, 0.3354, 0.9103], ["O", 0.3427, 0.1936, 0.6438], ["Al", 0.2933, 0.9517, 0.6678], ["Al", 0.3315, 0.9753, 0.9464], ["Hf", 0.9009, 0.5141, 0.819], ["O", 0.7299, 0.6484, 0.8236], ["O", 0.2149, 0.2047, 0.8412], ["O", 0.3844, 0.6715, 0.9597], ["O", 0.5519, 0.6891, 0.6888], ["N", 0.1795, 0.1314, 0.8988], ["O", 0.4731, 0.9602, 0.9619], ["Al", 0.5719, 0.7119, 0.8931], ["O", 0.8256, 0.1628, 0.9574], ["Al", 0.9837, 0.8459, 0.6672], ["O", 0.608, 0.7858, 0.8562], ["Hf", 0.8435, 0.5017, 0.6717], ["Hf", 0.6812, 0.0371, 0.8799], ["Al", 0.7677, 0.8193, 0.8357], ["Hf", 0.4047, 0.644, 0.8332], ["Al", 0.0258, 0.3449, 0.6718], ["O", 0.0374, 0.8341, 0.9077], ["O", 0.6514, 0.8204, 0.7452], ["O", 0.9896, 0.0275, 0.9617], ["N", 0.3593, 0.6789, 0.6488], ["Al", 0.2388, 0.784, 0.8382], ["O", 0.5127, 0.1639, 0.7052], ["N", 0.2257, 0.9396, 0.8521], ["O", 0.7727, 0.4882, 0.7143], ["Al", 0.7934, 0.3944, 0.8776], ["N", 0.2088, 0.0472, 0.6899], ["O", 0.7197, 0.4244, 0.8447], ["O", 0.1746, 0.8196, 0.9589], ["Al", 0.5152, 0.8381, 0.9461], ["O", 0.0112, 0.0151, 0.6468], ["O", 0.6559, 0.3053, 0.7592], ["N", 0.8161, 0.4936, 0.9117], ["N", 0.9213, 0.3706, 0.7904], ["Al", 0.1401, 0.764, 0.7199], ["O", 0.4633, 0.4964, 0.8487]]}, "structure_after_r2scan": {"lattice_angstrom": [[9.567, 5.524, 0.0], [-9.567, 5.524, 0.0], [0.0, 0.0, 46.221]], "sites_fractional": [["Ga", 0.0055, 0.5057, 0.6097], ["Ga", 0.1612, 0.8351, 0.6059], ["Ga", 0.0004, 0.0025, 0.6056], ["Ga", 0.167, 0.3325, 0.6087], ["Ga", 0.3382, 0.6716, 0.608], ["Ga", 0.3351, 0.1707, 0.6034], ["Ga", 0.497, 0.5037, 0.6049], ["Ga", 0.6678, 0.8377, 0.604], ["Ga", 0.4945, 0.0002, 0.6101], ["Ga", 0.6691, 0.3372, 0.609], ["Ga", 0.8302, 0.6679, 0.6091], ["Ga", 0.8355, 0.1683, 0.6081], ["N", 0.1692, 0.6713, 0.5938], ["N", 0.3319, 0.0007, 0.5931], ["N", 0.1661, 0.1675, 0.5921], ["N", 0.329, 0.5012, 0.5924], ["N", 0.5012, 0.8396, 0.5929], ["N", 0.5047, 0.3375, 0.5923], ["N", 0.6677, 0.6698, 0.5923], ["N", 0.8355, 0.0043, 0.5926], ["N", 0.6656, 0.1674, 0.5953], ["N", 0.836, 0.5033, 0.5947], ["N", 0.9943, 0.8329, 0.5928], ["N", 0.0007, 0.3364, 0.5944], ["Ga", 0.1669, 0.6665, 0.5515], ["Ga", 0.3338, 0.9995, 0.5509], ["Ga", 0.1663, 0.1675, 0.5504], ["Ga", 0.332, 0.5, 0.5509], ["Ga", 0.4992, 0.8342, 0.551], ["Ga", 0.5019, 0.3345, 0.5505], ["Ga", 0.6676, 0.6669, 0.5505], ["Ga", 0.8339, 0.0013, 0.5505], ["Ga", 0.6662, 0.1665, 0.5522], ["Ga", 0.834, 0.5005, 0.552], ["Ga", 0.9986, 0.8326, 0.5508], ["Ga", 0.0005, 0.3342, 0.5519], ["N", 0.0, 0.5, 0.537], ["N", 0.1667, 0.8333, 0.537], ["N", 0.0, 0.0, 0.537], ["N", 0.1667, 0.3333, 0.537], ["N", 0.3333, 0.6667, 0.537], ["N", 0.3333, 0.1667, 0.537], ["N", 0.5, 0.5, 0.537], ["N", 0.6667, 0.8333, 0.537], ["N", 0.5, 0.0, 0.537], ["N", 0.6667, 0.3333, 0.537], ["N", 0.8333, 0.6667, 0.537], ["N", 0.8333, 0.1667, 0.537], ["Ga", 0.0, 0.5, 0.4947], ["Ga", 0.1667, 0.8333, 0.4947], ["Ga", 0.0, 0.0, 0.4947], ["Ga", 0.1667, 0.3333, 0.4947], ["Ga", 0.3333, 0.6667, 0.4947], ["Ga", 0.3333, 0.1667, 0.4947], ["Ga", 0.5, 0.5, 0.4947], ["Ga", 0.6667, 0.8333, 0.4947], ["Ga", 0.5, 0.0, 0.4947], ["Ga", 0.6667, 0.3333, 0.4947], ["Ga", 0.8333, 0.6667, 0.4947], ["Ga", 0.8333, 0.1667, 0.4947], ["N", 0.1667, 0.6667, 0.4808], ["N", 0.3333, 1.0, 0.4808], ["N", 0.1667, 0.1667, 0.4808], ["N", 0.3333, 0.5, 0.4808], ["N", 0.5, 0.8333, 0.4808], ["N", 0.5, 0.3333, 0.4808], ["N", 0.6667, 0.6667, 0.4808], ["N", 0.8333, 1.0, 0.4808], ["N", 0.6667, 0.1667, 0.4808], ["N", 0.8333, 0.5, 0.4808], ["N", 0.0, 0.8333, 0.4808], ["N", 1.0, 0.3333, 0.4808], ["Ga", 0.1667, 0.6667, 0.4385], ["Ga", 0.3333, 1.0, 0.4385], ["Ga", 0.1667, 0.1667, 0.4385], ["Ga", 0.3333, 0.5, 0.4385], ["Ga", 0.5, 0.8333, 0.4385], ["Ga", 0.5, 0.3333, 0.4385], ["Ga", 0.6667, 0.6667, 0.4385], ["Ga", 0.8333, 1.0, 0.4385], ["Ga", 0.6667, 0.1667, 0.4385], ["Ga", 0.8333, 0.5, 0.4385], ["Ga", 0.0, 0.8333, 0.4385], ["Ga", 1.0, 0.3333, 0.4385], ["N", 0.0, 0.5, 0.4246], ["N", 0.1667, 0.8333, 0.4246], ["N", 0.0, 0.0, 0.4246], ["N", 0.1667, 0.3333, 0.4246], ["N", 0.3333, 0.6667, 0.4246], ["N", 0.3333, 0.1667, 0.4246], ["N", 0.5, 0.5, 0.4246], ["N", 0.6667, 0.8333, 0.4246], ["N", 0.5, 0.0, 0.4246], ["N", 0.6667, 0.3333, 0.4246], ["N", 0.8333, 0.6667, 0.4246], ["N", 0.8333, 0.1667, 0.4246], ["Ga", 0.0, 0.5, 0.3823], ["Ga", 0.1667, 0.8333, 0.3823], ["Ga", 0.0, 0.0, 0.3823], ["Ga", 0.1667, 0.3333, 0.3823], ["Ga", 0.3333, 0.6667, 0.3823], ["Ga", 0.3333, 0.1667, 0.3823], ["Ga", 0.5, 0.5, 0.3823], ["Ga", 0.6667, 0.8333, 0.3823], ["Ga", 0.5, 0.0, 0.3823], ["Ga", 0.6667, 0.3333, 0.3823], ["Ga", 0.8333, 0.6667, 0.3823], ["Ga", 0.8333, 0.1667, 0.3823], ["N", 0.1667, 0.6667, 0.3684], ["N", 0.3333, 1.0, 0.3684], ["N", 0.1667, 0.1667, 0.3684], ["N", 0.3333, 0.5, 0.3684], ["N", 0.5, 0.8333, 0.3684], ["N", 0.5, 0.3333, 0.3684], ["N", 0.6667, 0.6667, 0.3684], ["N", 0.8333, 1.0, 0.3684], ["N", 0.6667, 0.1667, 0.3684], ["N", 0.8333, 0.5, 0.3684], ["N", 0.0, 0.8333, 0.3684], ["N", 1.0, 0.3333, 0.3684], ["H", 0.3333, 1.0, 0.3464], ["H", 0.1667, 0.1667, 0.3464], ["H", 0.3333, 0.5, 0.3464], ["H", 0.5, 0.8333, 0.3464], ["H", 0.6667, 0.6667, 0.3464], ["H", 0.6667, 0.1667, 0.3464], ["H", 0.8333, 0.5, 0.3464], ["H", 0.0, 0.8333, 0.3464], ["H", 1.0, 0.3333, 0.3464], ["Ga", 0.9955, 0.4949, 0.9993], ["Ga", 0.1648, 0.8274, 0.9994], ["Ga", 0.9991, 0.9989, 0.0019], ["Ga", 0.1737, 0.3351, 0.9967], ["Ga", 0.336, 0.6642, 0.9999], ["Ga", 0.3318, 0.1605, 0.0021], ["Ga", 0.5024, 0.4992, 0.0015], ["Ga", 0.6683, 0.8327, 0.0019], ["Ga", 0.4997, 0.9956, 0.002], ["Ga", 0.6638, 0.3327, 0.0008], ["Ga", 0.8308, 0.6621, 0.9971], ["Ga", 0.8344, 0.1668, 0.9993], ["N", 0.1662, 0.661, 0.0127], ["N", 0.332, 0.9933, 0.0148], ["N", 0.1667, 0.1659, 0.014], ["N", 0.3349, 0.4995, 0.0142], ["N", 0.5004, 0.83, 0.0148], ["N", 0.497, 0.3293, 0.0144], ["N", 0.6703, 0.6676, 0.014], ["N", 0.8334, 0.0013, 0.0145], ["N", 0.667, 0.1651, 0.0134], ["N", 0.8315, 0.4986, 0.0141], ["N", 0.9986, 0.8299, 0.0126], ["N", 0.0031, 0.3312, 0.0123], ["Ga", 0.1666, 0.6656, 0.0556], ["Ga", 0.3327, 0.9987, 0.0566], ["Ga", 0.1667, 0.1677, 0.0561], ["Ga", 0.3329, 0.4996, 0.056], ["Ga", 0.4997, 0.8323, 0.0567], ["Ga", 0.4998, 0.333, 0.0566], ["Ga", 0.6681, 0.6669, 0.0561], ["Ga", 0.8334, 0.0008, 0.0566], ["Ga", 0.6672, 0.1668, 0.0561], ["Ga", 0.8335, 0.5006, 0.0559], ["Ga", 0.9994, 0.832, 0.0555], ["Ga", 0.0012, 0.3333, 0.0552], ["N", 0.0, 0.5, 0.07], ["N", 0.1667, 0.8333, 0.07], ["N", 0.0, 0.0, 0.07], ["N", 0.1667, 0.3333, 0.07], ["N", 0.3333, 0.6667, 0.07], ["N", 0.3333, 0.1667, 0.07], ["N", 0.5, 0.5, 0.07], ["N", 0.6667, 0.8333, 0.07], ["N", 0.5, 0.0, 0.07], ["N", 0.6667, 0.3333, 0.07], ["N", 0.8333, 0.6667, 0.07], ["N", 0.8333, 0.1667, 0.07], ["Ga", 0.0, 0.5, 0.1124], ["Ga", 0.1667, 0.8333, 0.1124], ["Ga", 0.0, 0.0, 0.1124], ["Ga", 0.1667, 0.3333, 0.1124], ["Ga", 0.3333, 0.6667, 0.1124], ["Ga", 0.3333, 0.1667, 0.1124], ["Ga", 0.5, 0.5, 0.1124], ["Ga", 0.6667, 0.8333, 0.1124], ["Ga", 0.5, 0.0, 0.1124], ["Ga", 0.6667, 0.3333, 0.1124], ["Ga", 0.8333, 0.6667, 0.1124], ["Ga", 0.8333, 0.1667, 0.1124], ["N", 0.1667, 0.6667, 0.1262], ["N", 0.3333, 1.0, 0.1262], ["N", 0.1667, 0.1667, 0.1262], ["N", 0.3333, 0.5, 0.1262], ["N", 0.5, 0.8333, 0.1262], ["N", 0.5, 0.3333, 0.1262], ["N", 0.6667, 0.6667, 0.1262], ["N", 0.8333, 1.0, 0.1262], ["N", 0.6667, 0.1667, 0.1262], ["N", 0.8333, 0.5, 0.1262], ["N", 0.0, 0.8333, 0.1262], ["N", 1.0, 0.3333, 0.1262], ["Ga", 0.1667, 0.6667, 0.1686], ["Ga", 0.3333, 1.0, 0.1686], ["Ga", 0.1667, 0.1667, 0.1686], ["Ga", 0.3333, 0.5, 0.1686], ["Ga", 0.5, 0.8333, 0.1686], ["Ga", 0.5, 0.3333, 0.1686], ["Ga", 0.6667, 0.6667, 0.1686], ["Ga", 0.8333, 1.0, 0.1686], ["Ga", 0.6667, 0.1667, 0.1686], ["Ga", 0.8333, 0.5, 0.1686], ["Ga", 0.0, 0.8333, 0.1686], ["Ga", 1.0, 0.3333, 0.1686], ["N", 0.0, 0.5, 0.1824], ["N", 0.1667, 0.8333, 0.1824], ["N", 0.0, 0.0, 0.1824], ["N", 0.1667, 0.3333, 0.1824], ["N", 0.3333, 0.6667, 0.1824], ["N", 0.3333, 0.1667, 0.1824], ["N", 0.5, 0.5, 0.1824], ["N", 0.6667, 0.8333, 0.1824], ["N", 0.5, 0.0, 0.1824], ["N", 0.6667, 0.3333, 0.1824], ["N", 0.8333, 0.6667, 0.1824], ["N", 0.8333, 0.1667, 0.1824], ["Ga", 0.0, 0.5, 0.2248], ["Ga", 0.1667, 0.8333, 0.2248], ["Ga", 0.0, 0.0, 0.2248], ["Ga", 0.1667, 0.3333, 0.2248], ["Ga", 0.3333, 0.6667, 0.2248], ["Ga", 0.3333, 0.1667, 0.2248], ["Ga", 0.5, 0.5, 0.2248], ["Ga", 0.6667, 0.8333, 0.2248], ["Ga", 0.5, 0.0, 0.2248], ["Ga", 0.6667, 0.3333, 0.2248], ["Ga", 0.8333, 0.6667, 0.2248], ["Ga", 0.8333, 0.1667, 0.2248], ["N", 0.1667, 0.6667, 0.2386], ["N", 0.3333, 1.0, 0.2386], ["N", 0.1667, 0.1667, 0.2386], ["N", 0.3333, 0.5, 0.2386], ["N", 0.5, 0.8333, 0.2386], ["N", 0.5, 0.3333, 0.2386], ["N", 0.6667, 0.6667, 0.2386], ["N", 0.8333, 1.0, 0.2386], ["N", 0.6667, 0.1667, 0.2386], ["N", 0.8333, 0.5, 0.2386], ["N", 0.0, 0.8333, 0.2386], ["N", 1.0, 0.3333, 0.2386], ["H", 0.3333, 1.0, 0.2607], ["H", 0.1667, 0.1667, 0.2607], ["H", 0.3333, 0.5, 0.2607], ["H", 0.5, 0.8333, 0.2607], ["H", 0.6667, 0.6667, 0.2607], ["H", 0.6667, 0.1667, 0.2607], ["H", 0.8333, 0.5, 0.2607], ["H", 0.0, 0.8333, 0.2607], ["H", 1.0, 0.3333, 0.2607], ["Al", 0.1971, 0.6329, 0.6689], ["Hf", 0.1707, 0.1555, 0.9413], ["Al", 0.8315, 0.0086, 0.9455], ["O", 0.1062, 0.9834, 0.8037], ["Hf", 0.3999, 0.4848, 0.7765], ["O", 0.8965, 0.9075, 0.6935], ["O", 0.9899, 0.1831, 0.6945], ["O", 0.8413, 0.1568, 0.6485], ["O", 0.4328, 0.2248, 0.8615], ["Al", 0.4935, 0.2364, 0.7803], ["N", 0.8321, 0.5638, 0.7808], ["Hf", 0.0024, 0.652, 0.931], ["Hf", 0.7412, 0.6941, 0.7771], ["O", 0.3854, 0.2152, 0.7494], ["O", 0.4432, 0.3657, 0.6935], ["O", 0.1027, 0.3525, 0.7494], ["O", 0.8152, 0.881, 0.8], ["N", 0.362, 0.0124, 0.9095], ["Hf", 0.4697, 0.8012, 0.7724], ["N", 0.1923, 0.4901, 0.6915], ["O", 0.0476, 0.7043, 0.8258], ["Al", 0.3673, 0.5104, 0.9438], ["Al", 0.9928, 0.1845, 0.7324], ["Al", 0.6649, 0.9781, 0.7299], ["N", 0.6886, 0.2156, 0.8976], ["Al", 0.9853, 0.9938, 0.781], ["O", 0.5731, 0.5406, 0.7447], ["Al", 0.6496, 0.6719, 0.6594], ["O", 0.6755, 0.8716, 0.9618], ["N", 0.497, 0.5077, 0.6456], ["Hf", 0.0423, 0.1521, 0.8663], ["Hf", 0.6424, 0.5205, 0.9281], ["O", 0.4278, 0.1101, 0.8074], ["N", 0.2168, 0.3443, 0.9566], ["O", 0.8437, 0.1114, 0.8568], ["O", 0.861, 0.9928, 0.909], ["O", 0.563, 0.8559, 0.9096], ["O", 0.9922, 0.7447, 0.6997], ["O", 0.1865, 0.9122, 0.7381], ["O", 0.0502, 0.0723, 0.7444], ["N", 0.252, 0.6437, 0.8565], ["O", 0.0752, 0.589, 0.7368], ["O", 0.9478, 0.445, 0.8593], ["N", 0.3656, 0.613, 0.746], ["O", 0.5161, 0.5125, 0.9622], ["Al", 0.1903, 0.5171, 0.7296], ["Al", 0.012, 0.9133, 0.7233], ["N", 0.8215, 0.6768, 0.6515], ["O", 0.5031, 0.9446, 0.7438], ["Al", 0.8914, 0.8529, 0.8952], ["N", 0.9251, 0.8923, 0.8569], ["O", 0.8172, 0.1244, 0.7465], ["Al", 0.05, 0.8706, 0.8334], ["O", 0.6683, 0.8346, 0.6449], ["Hf", 0.5617, 0.3581, 0.7236], ["Al", 0.8128, 0.1555, 0.7857], ["Al", 0.4916, 0.3468, 0.6579], ["O", 0.8504, 0.3237, 0.6896], ["Al", 0.8527, 0.028, 0.6746], ["Hf", 0.8589, 0.4487, 0.7535], ["O", 0.9604, 0.4801, 0.96], ["Al", 0.5321, 0.6623, 0.726], ["O", 0.9763, 0.1579, 0.7927], ["Al", 0.5895, 0.4692, 0.8312], ["O", 0.3015, 0.1082, 0.963], ["O", 0.6498, 0.3255, 0.961], ["O", 0.824, 0.6476, 0.9576], ["O", 0.5027, 0.3845, 0.798], ["Al", 0.3126, 0.076, 0.7225], ["Al", 0.1784, 0.1558, 0.6624], ["Hf", 0.6521, 0.1583, 0.6764], ["Al", 0.4939, 0.1785, 0.894], ["N", 0.1729, 0.3201, 0.6499], ["N", 0.525, 0.6607, 0.7946], ["Al", 0.1177, 0.5006, 0.8777], ["N", 0.3749, 0.8118, 0.8104], ["O", 0.7241, 0.7054, 0.9032], ["Al", 0.3032, 0.1102, 0.8348], ["Al", 0.073, 0.3442, 0.7888], ["N", 0.1499, 0.3517, 0.8804], ["Al", 0.3303, 0.4956, 0.6635], ["O", 0.5388, 0.0225, 0.8538], ["O", 0.1028, 0.586, 0.9089], ["O", 0.909, 0.8262, 0.7552], ["N", 0.0197, 0.5157, 0.6515], ["N", 0.6735, 0.9881, 0.6907], ["Hf", 0.3439, 0.3489, 0.8806], ["Al", 0.5008, 0.0014, 0.8175], ["Hf", 0.7909, 0.3222, 0.9376], ["O", 0.1404, 0.8528, 0.6456], ["Al", 0.5258, 0.842, 0.6653], ["O", 0.2525, 0.7892, 0.6908], ["O", 0.2413, 0.4563, 0.803], ["Al", 0.2012, 0.9684, 0.8908], ["N", 0.6602, 0.3438, 0.6519], ["N", 0.474, 0.9862, 0.6521], ["N", 0.447, 0.54, 0.9081], ["O", 0.6456, 0.0342, 0.7964], ["O", 0.5009, 0.3328, 0.9102], ["O", 0.3424, 0.1924, 0.6437], ["Al", 0.2918, 0.9471, 0.668], ["Al", 0.328, 0.9725, 0.9463], ["Hf", 0.8937, 0.5082, 0.8194], ["O", 0.7255, 0.6432, 0.8236], ["O", 0.2101, 0.2022, 0.8414], ["O", 0.3814, 0.6699, 0.9596], ["O", 0.5495, 0.6855, 0.6892], ["N", 0.174, 0.1262, 0.8988], ["O", 0.4703, 0.9585, 0.9619], ["Al", 0.5687, 0.71, 0.8931], ["O", 0.8246, 0.1608, 0.9574], ["Al", 0.9836, 0.8433, 0.6674], ["O", 0.6037, 0.7804, 0.8563], ["Hf", 0.8454, 0.504, 0.6726], ["Hf", 0.6763, 0.034, 0.8798], ["Al", 0.7625, 0.8137, 0.8358], ["Hf", 0.3987, 0.6394, 0.8335], ["Al", 0.0223, 0.3394, 0.6722], ["O", 0.0333, 0.8309, 0.9079], ["O", 0.6484, 0.8178, 0.7453], ["O", 0.9854, 0.0232, 0.9617], ["N", 0.3581, 0.6754, 0.6489], ["Al", 0.2317, 0.7783, 0.8383], ["O", 0.5085, 0.1607, 0.705], ["N", 0.2197, 0.9336, 0.8523], ["O", 0.7653, 0.4779, 0.7145], ["Al", 0.7873, 0.3909, 0.8775], ["N", 0.2053, 0.0409, 0.6896], ["O", 0.7111, 0.4183, 0.8447], ["O", 0.1719, 0.8178, 0.9592], ["Al", 0.5117, 0.8363, 0.9459], ["O", 0.0097, 0.0118, 0.6468], ["O", 0.6475, 0.2968, 0.7594], ["N", 0.8116, 0.4912, 0.9116], ["N", 0.9122, 0.3621, 0.791], ["Al", 0.1329, 0.7549, 0.7198], ["O", 0.4579, 0.4906, 0.8484]]}, "definitions": "The barrier for holes is the channel's valence edge less the insulator's, and that for electrons is the insulator's conduction edge less the channel's. By our own rule, the glass's valence edge passes over one filled level for every 20 anions, which in oxides usually puts it 0.2 to 0.7 eV under the highest, and with nitrogen can put it further. Its conduction edge passes over up to as many empty levels that are spread over fewer than ten atoms.", "run_times": ["r²SCAN and HSE06 on the channel's crystal (4 atoms): 11 s on 16 vCPUs (Intel Xeon).", "melt, quench and vibrations of the glass with PET-MAD, 6 runs (122 atoms): 1,788 to 2,610 s each on 4 vCPUs (AMD EPYC, Intel Xeon).", "r²SCAN relaxation of the glass in the DFT code, 6 runs (122 atoms): 153 to 693 s each on 16 vCPUs (AMD EPYC).", "levels of the glass in the DFT code, once with HSE06 and twice with dielectric-dependent PBE0, 6 runs (122 atoms): 315 to 506 s each on 16 vCPUs (AMD EPYC).", "melt and quench of the insulator on the channel with PET-MAD, 10 runs (305 atoms): 1,012 to 1,659 s each on 16 vCPUs (AMD EPYC, Intel Xeon).", "r²SCAN relaxation of the stack in the DFT code, 10 runs (395 atoms): 404 to 1,120 s each on 16 vCPUs (Intel Xeon)."]}